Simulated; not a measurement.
{"formula": "La2FeGa2Ge4", "space_group": "I4/mmm", "property": "plasma frequency and Fermi velocity", "method": {"name": "r²SCAN", "program": "The DFT code and BoltzTraP2 26.3.1", "known_error": "In our tests on 28 metals, its plasma frequencies missed the measured ones by 13% in the median and were mostly too high, most of all in the magnets Fe and FeSn, at 1.7 and 2.6 times the measured."}, "notes": ["BoltzTraP2 interpolated the bands from 704 irreducible k-points. The sums over the Fermi surface are at 300 K, without spin–orbit coupling, averaged over magnetic domains. The plasma frequency is Drude's, unscreened. All electrons are taken to have one mean free path λ, which isn't calculated. Correlations that make electrons heavier are left out.", "These are the figures of the magnetic order that is given, and can change much with that order.", "The remaining notes are on the crystal's structure and ground state.", "r²SCAN puts the magnetic metals Cr, Fe and Co too low in energy beside many of their compounds, so one that has been made can seem unstable, most of all where that element is among its competing phases.", "r²SCAN can give a metal moments that are too large, or that the real one lacks, and can choose the wrong order."], "caution": "The crystal's structure or ground state is in some doubt; see the notes after the results.", "structure": {"cell": {"a": 6.361, "c": 8.967}, "sites": [["La", "4d", 0, 0.5, 0.25], ["Fe", "2a", 0, 0, 0], ["Ga", "4e", 0, 0, 0.2862], ["Ge", "8h", 0.284, 0.284, 0]], "relaxed_in": "r²SCAN", "starting_structure": "a calculated one from the Alexandria database"}, "values": {"plasma_frequency_eV": 3.22, "rms_fermi_velocity_1e5_m_per_s": 4.28, "resistivity_times_mean_free_path_1e-16_ohm_m2": 21.5, "lowest_plasma_frequency_eV": 2.99, "highest_plasma_frequency_eV": 3.33, "resistivity_times_mean_free_path_along_best_axis_1e-16_ohm_m2": 20.2, "resistivity_times_mean_free_path_along_worst_axis_1e-16_ohm_m2": 24.6}, "ground_state": {"method": "r²SCAN", "program": "dft", "energy_above_hull_meV_per_atom": 111, "magnetic_order": "antiferromagnetic"}, "notes_on_the_results": {"notes": ["The plasma frequency is 3.33 eV in the ab plane and 2.99 along c, with a root mean square of 3.22. On their own k-mesh, these sums have 0.44 states per eV and atom at the Fermi level.", "The resistivity times λ is 20.2 × 10⁻¹⁶ Ω m² in the ab plane and 24.6 along c, with a harmonic mean of 21.5.", "The remaining notes are on the crystal's structure and ground state.", "In its magnetic order, a distortion strains the crystal by up to 0.3%, which is averaged out in the structure that is given."]}, "run_times": {"this_property": ["r²SCAN single point with band energies, 7 runs (18 atoms, 256 k-points, spin-polarised): from 38 s (bands at 50 k-points) to 2.5 min (bands at 320 k-points) on 16 vCPUs (AMD EPYC), summing to 12 min.", "BoltzTraP2, band interpolation and Boltzmann transport, 4 runs (18 atoms, 14 bands): from 4 s (50 irreducible k-points) to 7 s (704 irreducible k-points) on 4 vCPUs (AMD EPYC), summing to 20 s.", "Together these used 3.2 vCPU-hours."]}}